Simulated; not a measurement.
{"material": "Lu on GaSb(001)", "family": "semiconductors under one contact", "design": {"semiconductor": "GaSb", "face": "(001)", "contact": "Lu"}, "name": "Lu on GaSb(001)", "semiconductor": "GaSb", "semiconductor_face": "(001)", "contact": "Lu", "contact_structure": "hcp", "contact_space_group": "P6_3/mmc", "spin": "none, so any magnetic order is left out", "terminating_element": null, "segregated_element": null, "method": "Periodic cells of alternating semiconductor and contact, each with two interfaces and its own orientation of the contact, which takes the strain. The learned potential PET-MAD chose each cell's endings and arrangement. Our DFT code then relaxed all but the semiconductor's middle in r²SCAN (PAW, 480 eV). A barrier joins r²SCAN's Fermi level to the bulk's HSE06 band edges through the electrostatic potential in that middle, with spin–orbit coupling in the valence edge. It and the interface energy are means of the cell's two interfaces. The interface energy is against the bulk semiconductor and the strained contact, whose strain energy is the learned potential's, at the chemical potentials given, and against the pure element for any added atoms. A relaxation has settled once its forces are under 0.12 eV/Å and the next step promises under 0.03 eV, or once they are under 0.35 eV/Å and two steps have gained under 0.03 eV.", "check_against_measurements": {"summary": "The calculated electron barriers were compared with 84 published values, for cleanly laid metals and a few silicides on 16 semiconductors, and their difference between two semiconductors under one contact was 0.42 eV off (root mean square), or 0.38 eV without two partly finished cases. Diamond, SiC, GaN and ZnO were then set aside, as their barriers had been 0.6 to 1.2 eV off in separate checks of changing the contact, and on the other eleven it was 0.30 eV off, against 0.58 eV for predicting none, with barriers that were 0.16 eV too low on average, and nearly 0.4 eV on ZnS, ZnTe and CdTe. The difference between two contacts on one III–V crystal was worse than predicting none, and so was that between two nitrides or other such compounds on Si or Ge. On Ge, counting a later comparison, six of the seven contacts that were calculated under 0.35 eV measure 0.49 to 0.60. The ordered alloys, InAs, GaSb, AlSb, AlP, BP, BAs, BeTe, CdSe, the polar faces of CdS, compound contacts on any of these but Si and Ge, hole barriers, interface energies and the effect of changing the face are unchecked.", "properties": {"electron barrier": {"bar": "missed, with an error in a change of 0.42 eV, against a bar of 0.40 and 1.50 for predicting no change, once two partly finished cases are counted", "least_change_taken_as_resolved": "0.45 eV"}}, "failed": {"a barrier's change between two contacts on one III–V crystal": "an error in a change of 0.22 eV, against a bar of 0.40 and 0.17 for predicting no change", "a barrier's change between two nitrides or other such compounds on Si or Ge": "an error in a change of 0.36 eV, against a bar of 0.40 and 0.26 for predicting no change"}}, "known_limit": "Where our DFT code holds a lanthanide's 4f shell in the core, it uses pslibrary's PAW files with an added f projector. That projector was set by agreement with VASP, so a repeat in VASP isn't wholly independent.", "notes": ["the 4f electrons of Lu are held in the core, as for a trivalent atom", "every interface is clean and at 0 K; the search lets the outer 3 to 4 Å of each crystal mix, which for a reactive metal can take up most or all of the contact, as that may be only 11 Å thick", "the search is short and can miss the lowest arrangement, and the barriers have no image lowering or band bending", "the k-mesh is shifted to leave out the zone's centre, so states at a band's very edge aren't sampled; a negative barrier means that the Fermi level lies in the band, and its size is rough", "VASP supplied the band edges' small steps from the k-mesh to the true extrema, and the spin–orbit shift"], "caution": "Some of these results are doubtful; see the notes after them.", "electron_barrier_eV": 0.0, "hole_barrier_eV": 0.54, "hse06_band_gap_eV": 0.54, "interface_energy_J_per_m2": -1.62, "values_are": "means over the cells", "cells_without_a_result": 0, "barrier_standard_error_eV": 0.14, "barrier_standard_error_is": "from the difference between a cell's two interfaces", "chemical_potentials_against_the_elements_eV": {"Ga": -0.23, "Sb": -0.23, "Lu": 0.0}, "cells": [{"contact_face": "(0001)", "contact_strains_percent": [0.6, -3.2], "area_angstrom2": 94.0, "formula": "Ga34Lu49Sb40", "electron_barrier_eV": 0.01, "hole_barrier_eV": 0.52, "interface_energy_J_per_m2": -1.6, "rough_electron_barriers_at_the_semiconductors_upper_and_lower_faces_from_the_field_in_its_middle_eV": [-0.19, 0.21], "depth_of_the_deepest_atom_whose_bonding_differs_from_the_bulks_angstrom": 4.6, "k_mesh": [4, 2, 1], "largest_force_eV_per_angstrom": 0.093, "relaxation_settled": true, "thickest_mixed_layer_angstrom": 3.6, "contact_atoms": 49, "contact_atoms_over_3.6_angstrom_from_the_semiconductors": 18, "structure_from_the_learned_potential": {"lattice_angstrom": [[4.336, 4.336, 0.0], [-13.008, 8.672, 0.0], [3.5, -3.268, 36.141]], "species": ["Lu", "Lu", "Lu", "Lu", "Lu", "Lu", "Lu", "Lu", "Lu", "Sb", "Sb", "Sb", "Sb", "Sb", "Lu", "Lu", "Lu", "Lu", "Lu", "Ga", "Ga", "Ga", "Ga", "Ga", "Sb", "Sb", "Sb", "Sb", "Sb", "Ga", "Ga", "Ga", "Ga", "Ga", "Sb", "Sb", "Sb", "Sb", "Sb", "Ga", "Ga", "Ga", "Ga", "Ga", "Sb", "Sb", "Sb", "Sb", "Sb", "Ga", "Ga", "Ga", "Ga", "Ga", "Sb", "Sb", "Sb", "Sb", "Sb", "Ga", "Ga", "Ga", "Ga", "Ga", "Sb", "Sb", "Sb", "Sb", "Sb", "Ga", "Ga", "Ga", "Ga", "Ga", "Sb", "Sb", "Sb", "Sb", "Sb", "Lu", "Lu", "Lu", "Ga", "Ga", "Ga", "Ga", "Lu", "Lu", "Lu", "Lu", "Lu", "Sb", "Sb", "Sb", "Sb", "Sb", "Lu", "Lu", "Lu", "Lu", "Lu", "Lu", "Lu", "Lu", "Lu", "Lu", "Lu", "Lu", "Lu", "Lu", "Lu", "Lu", "Lu", "Lu", "Lu", "Lu", "Lu", "Lu", "Lu", "Lu", "Lu", "Lu", "Lu"], "cartesian_positions_angstrom": [[-9.374, 7.404, -13.142], [1.266, 1.478, -13.079], [-6.654, 5.096, -13.063], [-1.406, 3.724, -13.095], [-0.118, 6.788, -13.045], [2.411, 4.633, -13.009], [-6.064, 8.508, -12.956], [-3.554, 6.329, -12.964], [-8.348, 10.886, -12.944], [0.381, 4.33, -10.769], [-4.014, 4.342, -10.764], [-3.999, 8.685, -10.718], [-12.671, 8.638, -10.689], [-8.312, 8.727, -10.678], [-1.72, 2.148, -9.796], [-1.716, 6.472, -9.781], [-5.999, 6.527, -9.73], [-10.371, 10.874, -9.706], [-6.088, 10.813, -9.726], [-2.963, 8.65, -8.1], [-2.989, 4.313, -8.121], [1.343, 4.345, -8.091], [-11.64, 8.667, -8.062], [-7.303, 8.649, -8.038], [0.0, 2.167, -7.06], [-8.667, 6.476, -7.05], [-8.665, 10.83, -7.033], [-0.002, 6.5, -7.06], [-4.322, 6.483, -7.048], [-6.504, 10.84, -5.366], [-2.168, 6.504, -5.366], [-6.504, 6.504, -5.366], [2.168, 2.168, -5.366], [-2.168, 2.168, -5.366], [-10.84, 8.672, -3.833], [-2.168, 8.672, -3.833], [-6.504, 8.672, -3.833], [2.168, 4.336, -3.833], [-2.168, 4.336, -3.833], [-4.336, 8.672, -2.3], [0.0, 4.336, -2.3], [-4.336, 4.336, -2.3], [-8.672, 8.672, -2.3], [4.336, 4.336, -2.3], [-8.672, 6.504, -0.766], [0.0, 6.504, -0.766], [-4.336, 6.504, -0.766], [-8.672, 10.84, -0.766], [0.0, 2.168, -0.766], [-2.168, 6.504, 0.766], [2.168, 2.168, 0.766], [-2.168, 2.168, 0.766], [-6.504, 6.504, 0.766], [-6.504, 10.84, 0.766], [-2.168, 8.672, 2.3], [2.168, 4.336, 2.3], [-2.168, 4.336, 2.3], [-6.504, 8.672, 2.3], [-10.84, 8.672, 2.3], [0.0, 4.336, 3.833], [-8.672, 8.672, 3.833], [4.336, 4.336, 3.833], [-4.336, 4.336, 3.833], [-4.336, 8.672, 3.833], [0.0, 6.504, 5.366], [-8.672, 10.84, 5.366], [0.0, 2.168, 5.366], [-4.336, 6.504, 5.366], [-8.672, 6.504, 5.366], [2.104, 2.052, 6.985], [-6.484, 6.553, 6.885], [-6.5, 10.737, 6.855], [-2.114, 2.264, 6.963], [-2.19, 6.548, 6.812], [-2.172, 8.668, 8.41], [-2.03, 4.555, 8.537], [2.082, 4.374, 8.595], [-6.676, 8.643, 8.593], [-10.935, 8.386, 8.649], [-8.944, 10.776, 9.254], [-8.713, 6.356, 9.315], [0.145, 6.643, 9.441], [-4.332, 5.279, 9.856], [-4.328, 7.694, 9.925], [-1.241, 2.206, 9.973], [1.132, 2.121, 9.949], [-6.474, 4.353, 11.768], [-6.455, 8.653, 11.724], [-10.798, 8.684, 11.716], [-2.262, 4.298, 11.779], [2.169, 4.309, 11.835], [-8.629, 10.811, 12.279], [-8.614, 6.557, 12.306], [-0.098, 6.437, 12.464], [-4.354, 6.524, 12.719], [0.025, 2.13, 12.702], [-8.661, 8.651, 14.736], [-0.422, 4.56, 14.865], [-6.401, 6.268, 14.868], [-3.905, 4.001, 14.898], [2.095, 2.376, 14.892], [-7.736, 12.187, 14.893], [-5.234, 9.485, 14.898], [-2.628, 7.139, 15.033], [-1.67, 1.446, 15.06], [-0.001, 2.787, 17.643], [3.342, 3.798, 17.649], [-2.412, 5.163, 17.667], [0.829, 6.209, 17.672], [-4.832, 7.606, 17.63], [-5.822, 4.338, 17.703], [-7.262, 10.044, 17.538], [-8.264, 6.694, 17.608], [-10.603, 9.097, 17.615], [-1.356, 1.392, 20.38], [1.888, 2.42, 20.352], [-3.835, 3.81, 20.4], [-0.491, 4.842, 20.415], [-6.273, 6.263, 20.401], [-2.932, 7.157, 20.348], [-8.697, 8.724, 20.358], [-5.246, 9.609, 20.362], [-7.675, 11.965, 20.312]]}, "structure_relaxed_in_r2scan": {"lattice_angstrom": [[4.336, 4.336, 0.0], [-13.008, 8.672, 0.0], [3.508, -3.385, 36.07]], "species": ["Lu", "Lu", "Lu", "Lu", "Lu", "Lu", "Lu", "Lu", "Lu", "Sb", "Sb", "Sb", "Sb", "Sb", "Lu", "Lu", "Lu", "Lu", "Lu", "Ga", "Ga", "Ga", "Ga", "Ga", "Sb", "Sb", "Sb", "Sb", "Sb", "Ga", "Ga", "Ga", "Ga", "Ga", "Sb", "Sb", "Sb", "Sb", "Sb", "Ga", "Ga", "Ga", "Ga", "Ga", "Sb", "Sb", "Sb", "Sb", "Sb", "Ga", "Ga", "Ga", "Ga", "Ga", "Sb", "Sb", "Sb", "Sb", "Sb", "Ga", "Ga", "Ga", "Ga", "Ga", "Sb", "Sb", "Sb", "Sb", "Sb", "Ga", "Ga", "Ga", "Ga", "Ga", "Sb", "Sb", "Sb", "Sb", "Sb", "Lu", "Lu", "Lu", "Ga", "Ga", "Ga", "Ga", "Lu", "Lu", "Lu", "Lu", "Lu", "Sb", "Sb", "Sb", "Sb", "Sb", "Lu", "Lu", "Lu", "Lu", "Lu", "Lu", "Lu", "Lu", "Lu", "Lu", "Lu", "Lu", "Lu", "Lu", "Lu", "Lu", "Lu", "Lu", "Lu", "Lu", "Lu", "Lu", "Lu", "Lu", "Lu", "Lu", "Lu"], "cartesian_positions_angstrom": [[-9.439, 7.54, -13.091], [1.171, 1.561, -12.958], [-6.736, 5.13, -12.98], [-1.509, 3.751, -13.006], [-0.168, 6.755, -12.97], [2.393, 4.644, -12.957], [-6.077, 8.554, -12.883], [-3.627, 6.336, -12.876], [-8.379, 10.893, -12.86], [0.363, 4.273, -10.718], [-4.063, 4.309, -10.706], [-4.006, 8.602, -10.625], [-12.719, 8.63, -10.634], [-8.286, 8.683, -10.604], [-1.767, 2.121, -9.782], [-1.748, 6.42, -9.763], [-6.054, 6.52, -9.699], [-10.364, 10.824, -9.704], [-6.08, 10.783, -9.751], [-2.91, 8.644, -8.004], [-2.986, 4.317, -8.047], [1.409, 4.336, -8.014], [-11.627, 8.661, -8.013], [-7.203, 8.693, -7.926], [0.005, 2.179, -7.048], [-8.651, 6.507, -7.054], [-8.671, 10.849, -7.012], [0.008, 6.5, -7.044], [-4.334, 6.497, -7.025], [-6.504, 10.84, -5.366], [-2.168, 6.504, -5.366], [-6.504, 6.504, -5.366], [2.168, 2.168, -5.366], [-2.168, 2.168, -5.366], [-10.84, 8.672, -3.833], [-2.168, 8.672, -3.833], [-6.504, 8.672, -3.833], [2.168, 4.336, -3.833], [-2.168, 4.336, -3.833], [-4.336, 8.672, -2.3], [0.0, 4.336, -2.3], [-4.336, 4.336, -2.3], [-8.672, 8.672, -2.3], [4.336, 4.336, -2.3], [-8.672, 6.504, -0.766], [0.0, 6.504, -0.766], [-4.336, 6.504, -0.766], [-8.672, 10.84, -0.766], [0.0, 2.168, -0.766], [-2.168, 6.504, 0.766], [2.168, 2.168, 0.766], [-2.168, 2.168, 0.766], [-6.504, 6.504, 0.766], [-6.504, 10.84, 0.766], [-2.168, 8.672, 2.3], [2.168, 4.336, 2.3], [-2.168, 4.336, 2.3], [-6.504, 8.672, 2.3], [-10.84, 8.672, 2.3], [0.0, 4.336, 3.833], [-8.672, 8.672, 3.833], [4.336, 4.336, 3.833], [-4.336, 4.336, 3.833], [-4.336, 8.672, 3.833], [0.0, 6.504, 5.366], [-8.672, 10.84, 5.366], [0.0, 2.168, 5.366], [-4.336, 6.504, 5.366], [-8.672, 6.504, 5.366], [2.082, 1.961, 7.007], [-6.484, 6.531, 6.921], [-6.485, 10.622, 6.874], [-2.139, 2.374, 6.938], [-2.191, 6.545, 6.798], [-2.048, 8.613, 8.479], [-1.899, 4.645, 8.579], [2.578, 4.72, 8.77], [-6.658, 8.591, 8.71], [-10.746, 8.253, 8.68], [-8.86, 10.78, 9.149], [-8.6, 6.254, 9.346], [0.327, 6.695, 9.503], [-4.225, 5.28, 9.813], [-4.296, 7.66, 9.989], [-0.966, 2.508, 10.212], [1.325, 2.327, 9.463], [-6.417, 4.395, 11.745], [-6.457, 8.701, 11.751], [-10.855, 8.717, 11.639], [-2.275, 4.456, 11.838], [2.082, 4.219, 11.766], [-8.683, 10.807, 12.245], [-8.629, 6.586, 12.359], [-0.003, 6.463, 12.551], [-4.343, 6.629, 12.761], [-0.014, 2.018, 12.704], [-8.649, 8.627, 14.724], [-0.43, 4.484, 14.845], [-6.402, 6.256, 14.861], [-3.874, 4.085, 14.91], [2.074, 2.325, 14.827], [-7.695, 12.06, 14.858], [-5.168, 9.394, 14.875], [-2.503, 7.105, 15.025], [-1.743, 1.394, 14.988], [-0.065, 2.705, 17.627], [3.295, 3.715, 17.623], [-2.448, 5.096, 17.706], [0.782, 6.133, 17.665], [-4.83, 7.528, 17.636], [-5.861, 4.279, 17.76], [-7.271, 9.951, 17.55], [-8.3, 6.641, 17.595], [-10.648, 9.041, 17.596], [-1.387, 1.356, 20.352], [1.883, 2.359, 20.315], [-3.856, 3.78, 20.401], [-0.474, 4.777, 20.396], [-6.292, 6.275, 20.388], [-2.933, 7.097, 20.348], [-8.709, 8.687, 20.334], [-5.229, 9.578, 20.332], [-7.686, 11.932, 20.266]]}}, {"contact_face": "(0001)", "contact_strains_percent": [4.6, 0.6], "area_angstrom2": 56.4, "formula": "Ga23Lu34Sb25", "electron_barrier_eV": -0.01, "hole_barrier_eV": 0.55, "interface_energy_J_per_m2": -1.65, "rough_electron_barriers_at_the_semiconductors_upper_and_lower_faces_from_the_field_in_its_middle_eV": [0.17, -0.2], "depth_of_the_deepest_atom_whose_bonding_differs_from_the_bulks_angstrom": 4.6, "k_mesh": [6, 4, 1], "largest_force_eV_per_angstrom": 0.066, "relaxation_settled": true, "thickest_mixed_layer_angstrom": 3.0, "contact_atoms": 34, "contact_atoms_over_3.6_angstrom_from_the_semiconductors": 15, "structure_from_the_learned_potential": {"lattice_angstrom": [[4.336, 4.336, 0.0], [-8.672, 4.336, 0.0], [1.446, -1.626, 41.078]], "species": ["Lu", "Lu", "Lu", "Lu", "Lu", "Sb", "Sb", "Sb", "Lu", "Lu", "Lu", "Lu", "Lu", "Ga", "Ga", "Ga", "Sb", "Sb", "Sb", "Ga", "Ga", "Ga", "Sb", "Sb", "Sb", "Ga", "Ga", "Ga", "Sb", "Sb", "Sb", "Ga", "Ga", "Ga", "Sb", "Sb", "Sb", "Ga", "Ga", "Ga", "Sb", "Sb", "Sb", "Ga", "Ga", "Ga", "Sb", "Sb", "Sb", "Sb", "Lu", "Ga", "Lu", "Ga", "Lu", "Ga", "Lu", "Ga", "Sb", "Ga", "Sb", "Sb", "Lu", "Lu", "Lu", "Lu", "Lu", "Lu", "Lu", "Lu", "Lu", "Lu", "Lu", "Lu", "Lu", "Lu", "Lu", "Lu", "Lu", "Lu", "Lu", "Lu"], "cartesian_positions_angstrom": [[1.165, 5.252, -14.67], [-5.85, 3.712, -14.62], [-4.767, 6.987, -14.545], [0.18, 1.926, -14.51], [-2.304, 4.4, -14.498], [-2.263, 6.474, -12.113], [-2.153, 2.204, -12.095], [2.139, 2.186, -12.08], [-4.392, 4.338, -11.519], [-0.049, 4.348, -11.51], [0.026, 0.02, -11.489], [2.175, 2.341, -9.075], [-2.258, 1.953, -9.08], [-8.515, 4.396, -8.699], [-0.419, 4.361, -8.678], [-3.973, 4.412, -8.686], [-4.275, 6.548, -6.985], [-0.017, 2.197, -6.926], [-0.043, 6.553, -6.968], [-2.168, 2.168, -5.366], [-2.168, 6.504, -5.366], [2.168, 2.168, -5.366], [-2.168, 4.336, -3.833], [-6.504, 4.336, -3.833], [2.168, 4.336, -3.833], [4.336, 4.336, -2.3], [0.0, 4.336, -2.3], [-4.336, 4.336, -2.3], [0.0, 2.168, -0.766], [0.0, 6.504, -0.766], [-4.336, 6.504, -0.766], [-2.168, 6.504, 0.766], [2.168, 2.168, 0.766], [-2.168, 2.168, 0.766], [-6.504, 4.336, 2.3], [2.168, 4.336, 2.3], [-2.168, 4.336, 2.3], [0.0, 4.336, 3.833], [-4.336, 4.336, 3.833], [0.0, 0.0, 3.833], [0.0, 6.504, 5.366], [-4.336, 6.504, 5.366], [0.0, 2.168, 5.366], [2.195, 2.182, 6.898], [-2.17, 2.152, 6.962], [-2.207, 6.444, 6.906], [-3.095, 4.322, 8.393], [2.864, 4.324, 8.453], [-6.19, 4.322, 8.384], [-0.078, 5.185, 9.921], [-1.768, 2.453, 10.513], [-8.248, 4.762, 10.401], [1.768, 2.862, 10.966], [-2.548, 5.261, 11.079], [-5.184, 3.806, 11.168], [-4.146, 7.039, 11.779], [0.337, 5.323, 12.914], [-2.924, 3.719, 13.295], [-0.547, 2.44, 13.302], [2.808, 4.015, 13.398], [-6.062, 5.434, 13.464], [-2.202, 6.59, 13.653], [-4.703, 3.955, 15.669], [-3.995, 7.714, 15.691], [1.344, 2.53, 15.72], [-2.178, 1.505, 15.782], [-1.323, 4.795, 15.871], [-2.858, 3.441, 18.518], [0.658, 4.343, 18.528], [-5.4, 6.058, 18.43], [-1.986, 6.934, 18.458], [-0.212, 0.902, 18.463], [-0.02, 6.3, 21.185], [-0.871, 2.816, 21.167], [-6.932, 4.565, 21.14], [-3.468, 5.431, 21.159], [2.614, 3.679, 21.171], [-2.808, 3.466, 23.824], [0.6, 4.343, 23.834], [-5.412, 6.003, 23.834], [-2.005, 6.966, 23.837], [-0.245, 0.865, 23.818]]}, "structure_relaxed_in_r2scan": {"lattice_angstrom": [[4.336, 4.336, 0.0], [-8.672, 4.336, 0.0], [1.36, -1.328, 41.142]], "species": ["Lu", "Lu", "Lu", "Lu", "Lu", "Sb", "Sb", "Sb", "Lu", "Lu", "Lu", "Lu", "Lu", "Ga", "Ga", "Ga", "Sb", "Sb", "Sb", "Ga", "Ga", "Ga", "Sb", "Sb", "Sb", "Ga", "Ga", "Ga", "Sb", "Sb", "Sb", "Ga", "Ga", "Ga", "Sb", "Sb", "Sb", "Ga", "Ga", "Ga", "Sb", "Sb", "Sb", "Ga", "Ga", "Ga", "Sb", "Sb", "Sb", "Sb", "Lu", "Ga", "Lu", "Ga", "Lu", "Ga", "Lu", "Ga", "Sb", "Ga", "Sb", "Sb", "Lu", "Lu", "Lu", "Lu", "Lu", "Lu", "Lu", "Lu", "Lu", "Lu", "Lu", "Lu", "Lu", "Lu", "Lu", "Lu", "Lu", "Lu", "Lu", "Lu"], "cartesian_positions_angstrom": [[1.395, 4.979, -14.564], [-5.661, 3.407, -14.649], [-4.696, 6.796, -14.502], [0.294, 1.809, -14.524], [-2.216, 4.269, -14.452], [-2.383, 6.513, -12.044], [-2.244, 2.244, -12.061], [2.064, 2.336, -12.077], [-4.517, 4.369, -11.54], [-0.174, 4.434, -11.468], [-0.045, 0.086, -11.484], [2.138, 2.377, -9.072], [-2.24, 2.004, -9.059], [-8.469, 4.392, -8.696], [-0.309, 4.361, -8.648], [-4.04, 4.463, -8.738], [-4.274, 6.565, -6.981], [-0.014, 2.194, -6.904], [-0.049, 6.564, -6.963], [-2.168, 2.168, -5.366], [-2.168, 6.504, -5.366], [2.168, 2.168, -5.366], [-2.168, 4.336, -3.833], [-6.504, 4.336, -3.833], [2.168, 4.336, -3.833], [4.336, 4.336, -2.3], [0.0, 4.336, -2.3], [-4.336, 4.336, -2.3], [0.0, 2.168, -0.766], [0.0, 6.504, -0.766], [-4.336, 6.504, -0.766], [-2.168, 6.504, 0.766], [2.168, 2.168, 0.766], [-2.168, 2.168, 0.766], [-6.504, 4.336, 2.3], [2.168, 4.336, 2.3], [-2.168, 4.336, 2.3], [0.0, 4.336, 3.833], [-4.336, 4.336, 3.833], [0.0, 0.0, 3.833], [0.0, 6.504, 5.366], [-4.336, 6.504, 5.366], [0.0, 2.168, 5.366], [2.19, 2.148, 6.879], [-2.173, 2.158, 6.934], [-2.202, 6.476, 6.956], [-2.977, 4.27, 8.46], [2.784, 4.312, 8.369], [-6.146, 4.357, 8.43], [-0.118, 5.063, 9.77], [-1.822, 2.242, 10.708], [-8.283, 4.684, 10.241], [1.724, 2.796, 10.856], [-2.471, 5.115, 11.198], [-5.085, 3.715, 11.155], [-4.123, 6.88, 11.398], [0.026, 5.192, 12.764], [-2.919, 3.473, 13.293], [-0.335, 2.276, 13.31], [2.594, 4.164, 13.296], [-5.9, 5.55, 13.365], [-2.295, 6.771, 13.634], [-4.717, 4.069, 15.654], [-4.069, 7.806, 15.671], [1.386, 2.607, 15.768], [-2.25, 1.594, 15.696], [-1.345, 4.9, 15.83], [-2.884, 3.514, 18.525], [0.621, 4.407, 18.54], [-5.425, 6.137, 18.474], [-2.034, 6.996, 18.476], [-0.258, 0.964, 18.474], [0.024, 6.409, 21.241], [-0.838, 2.925, 21.198], [-6.906, 4.661, 21.202], [-3.438, 5.543, 21.206], [2.631, 3.795, 21.23], [-2.818, 3.538, 23.857], [0.615, 4.349, 23.89], [-5.445, 6.048, 23.88], [-2.027, 6.998, 23.882], [-0.292, 0.927, 23.882]]}}], "notes_on_the_results": {"notes": ["in cell 1 the two interfaces together are rich in the semiconductor's anions, as the search could choose among a face's endings and add atoms; a real contact with fewer to draw on could have another barrier", "the chemical potentials given are in the middle of the range that the two crystals allow; the search could add or remove atoms at those, as if from a reservoir, and the interface energy includes what that gained; had the two crystals been their only source, with pure elements left over, the same cells would give about −1.5 J/m², or less if those elements reacted in turn", "at electron barriers under 0.20 eV the Fermi level is inside r²SCAN's own conduction band, whose electrons may hold the barrier up", "in all of its cells the two crystals have mixed, so the interface isn't abrupt: the barrier there is that of the mixed layer found, and not of the contact's own crystal and face, and the interface energy includes the heat of that reaction, as far as this thin cell and short search let it go", "the calculated gap is 0.2 to 0.4 eV narrower than the measured one"]}, "run_times": ["structure search with the learned potential PET-MAD, 2 runs (82 to 123 atoms): 473 to 683 s each on 16 vCPUs (AMD EPYC).", "r²SCAN relaxation in our DFT code, 2 runs (82 to 123 atoms): 437 to 1,652 s each on 16 vCPUs (AMD EPYC, Intel Xeon).", "r²SCAN single point in our DFT code, 2 runs (82 to 123 atoms): 610 to 677 s each on 16 vCPUs (AMD EPYC)."]}